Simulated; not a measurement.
{"formula": "MgRh4Se8", "space_group": "F-43m", "property": "optical response and colour of a metal", "method": {"name": "r²SCAN", "program": "dft", "known_error": "In our tests on 21 metals, its reflectance near 633 nm missed the measured one by 4 percentage points in the median, but by 19 to 28 in copper, TiN and AuAl₂, and in an earlier test by 38 in VN."}, "notes": ["The spectrum is that of independent particles, without local fields or spin–orbit coupling. The free electrons' damping isn't calculated, but taken as 0.1 eV. The transitions between bands are smeared by 0.1 eV, and their lifetimes, which would smooth peaks and dips, are left out.", "A reflectance is a flat surface's at normal incidence, and the colour is that of its mirror reflection in daylight. They and ε are means over polarisations. The film is free-standing and has that mean ε, and the sunlight is AM1.5G. The sphere is far smaller than the wavelength, and a value for a range is a mean over photon energy.", "The lowest plasmon is taken as the first energy at which ε₁ rises through zero with an ε₂ under 2, or under 5 if that zero is sharp. The strongest peak of energy loss can lie far higher. Over 8 eV ε₁ often grazes zero, so the plasmon can be many eV wide, and another zero could have counted. Its energy hasn't been tested against measurement."], "values": {"unscreened_plasma_energy_of_free_electrons_eV": 1.6, "lowest_plasmon_eV": 19.93, "interband_onset_eV": null, "reflectance_percent": {"450 nm": 42, "550 nm": 43, "633 nm": 41, "650 nm": 40}, "permittivity_at_633_nm": {"ε1": 12, "ε2": 12}, "interband_ε2": {"0.5 eV": 32, "0.75 eV": 8.6, "1 eV": 5.6, "1.25 eV": 6.3, "1.5 eV": 7.3, "2 eV": 13, "3 eV": 12, "5 eV": 6.3}, "colour_CIELAB": {"L*": 71, "a*": -1, "b*": -1, "C*": 2}, "sunlight_absorbed_by_an_opaque_piece_percent": 60, "daylight_through_a_10_nm_film_percent": 30, "absorption_of_a_small_sphere_in_water_um2_per_um3": {"400 to 700 nm": 13, "700 to 1350 nm": 4.4}, "mean_interband_ε2_from_800_to_2500_nm": 9.7}, "structure": {"cell": {"a": 10.493}, "sites": [["Mg", "4a", 0, 0, 0], ["Rh", "16e", 0.3781, 0.3781, 0.3781], ["Se", "16e", 0.1391, 0.1391, 0.1391], ["Se", "16e", 0.6134, 0.6134, 0.6134]], "relaxed_in": "r²SCAN", "starting_structure": "a calculated one from the Alexandria database"}, "ground_state": {"method": "r²SCAN", "program": "dft", "energy_above_hull_meV_per_atom": 91, "magnetic_order": "none"}, "notes_on_the_results": {"notes": ["The mean ε₁ first rises through zero at 0.82 eV, but with an ε₂ of 7.0 that is too damped to count as a plasmon. The lowest zero that is sharp, or has little loss, is the plasmon at 19.93 eV.", "Up to 8 eV, the mean ε₂ of the transitions between bands has local peaks of 15 at 2.4 eV and 5.4 at 6.3 eV. It is already over 1 at 0.3 eV, the lowest energy that is looked at, so no onset is given. A clear window, in which it stays under 1 just above the plasmon, is looked for only where the plasmon lies under 5 eV.", "Between 0.5 and 5 eV, a small sphere of it in water absorbs with its most prominent peak at 0.80 eV, where its cross-section for each volume is 10 μm² per μm³ and ε is −0.92 + 7.6i. By 5 eV that cross-section has risen further, to 60. The sphere's plasmon needs ε₁ near −3.5 and a small ε₂."]}, "run_times": {"this_property": ["r²SCAN single point with independent-particle optics (13 atoms, 6×6×6 k-mesh, 206 bands, k·p interpolation between the k-points): 1.8 min on 4 vCPUs (Intel Xeon)."]}}